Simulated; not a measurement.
{"material": "amorphous Ta₉₁Hf₉ oxide", "family": "optical oxide films and glasses", "design": {"base": "Ta", "second": "Hf", "second_percent": 9, "third": null, "third_percent": 0, "fourth": null, "fourth_percent": 0}, "nominal_atomic_percent": {"Hf": 2.6, "O": 71.06, "Ta": 26.34}, "method": "One cell of this glass, which learned potentials quenched from the melt and DFT then relaxed. One cell's values scatter about the glass's. Springs kept the hot anions from pairing. So fast a quench leaves more disorder than a real glass has, and the composition may really crystallise or unmix. VASP then calculated the cells in r²SCAN+rVV10 at one k-point, without spin. A cell counts as relaxed if no force is over 0.15 eV/Å. A learned potential proposes how the ions follow a strain or a field, and directions in which it slides are pinned. That can leave one cell's modulus a fifth too high. The moduli are Voigt's averages, an upper bound. Neighbours are counted within 1.32 times the cation's usual distance to its three nearest anions, and their means are over the cations. The mean bond length averages each kind of bond's median. The formation energy is from the elements' crystals and molecules, whose runs had their own cutoff and k-meshes, with no correction. The electrons' responses are plain r²SCAN's. The spectrum is of independent electrons on a finer mesh, with the empty bands raised by HSE06's shift. Tauc's line is fitted where α is 30,000 to 200,000 per cm, and no gap is given where it ends well below the cells' lowest transitions. The index is at 633 nm, from ε∞ in a finite field, with that spectrum's dispersion.", "check_against_measurements": {"summary": "Against measurements on dense films and bulk glasses of oxides and oxynitrides, this method's mean error, and its root-mean-square error in a change, were: density 1% low and 5% (45 cases); Young's modulus 18% low and 21% (29 cases); index 1% high and 3% (34 cases); dielectric constant κ 3% low and 37% (76 cases); Tauc gap 13% low and 23% (31 cases, and 1 with no value). Over amorphous materials of all sorts, they were 1% high and 2% for 50 bond lengths, and 1% high and 13% for 53 coordination numbers. No formation energy or thermal conductivity was compared.", "properties": {"density": {"bar": "met", "least_change_taken_as_resolved": "12%"}, "Young's modulus": {"bar": "missed, with an error in a change of 21% (23% among films), against a bar of 11% and 64% for predicting no change", "least_change_taken_as_resolved": "26%"}, "refractive index": {"bar": "missed, with an error in a change of 4.1% among films, against a bar of 3.5% and 19% for predicting no change", "least_change_taken_as_resolved": "7%"}, "dielectric constant κ": {"bar": "missed, with an error in a change of 37% (45% among films), against a bar of 15% and 90% for predicting no change", "least_change_taken_as_resolved": "57%"}, "Tauc gap": {"bar": "missed, with an error in a change of 23%, against a bar of 9% and 39% for predicting no change", "least_change_taken_as_resolved": "26%"}, "mean bond length": {"bar": "missed, with an error in a change of 2.7% among films, against a bar of 2% and 22% for predicting no change", "least_change_taken_as_resolved": "4%"}, "mean coordination number": {"bar": "missed, with an error in a change of 13% (15% among films), against a bar of 10% and 69% for predicting no change", "least_change_taken_as_resolved": "17%"}}}, "atoms_in_the_cell": {"Hf": 3, "O": 71, "Ta": 26}, "density_g_per_cm3": 7.842, "mean_coordination": 5.621, "mean_bond_length_angstrom": 1.98, "formation_energy_ev_per_atom": -3.069, "static_dielectric_constant": 19.875, "refractive_index": 2.124, "tauc_gap_ev": 4.592, "electronic_dielectric_constant": 4.326, "hse06_gap_between_levels_at_gamma_ev": 4.5, "failures": ["It gave no elastic constants. They came out unstable, which this method's noise can cause."], "structure_from_the_learned_potential": {"cubic_cell_side_angstrom": 11.178, "positions_angstrom": {"Hf": [[9.593, 6.44, 2.329], [5.821, 2.053, 6.909], [1.431, 10.266, 3.245]], "O": [[0.73, 4.892, 4.479], [10.859, 9.366, 7.885], [8.76, 0.687, 3.697], [1.951, 8.464, 7.925], [6.485, 2.129, 0.727], [3.94, 3.266, 4.573], [0.241, 10.705, 5.029], [8.676, 3.03, 0.074], [3.134, 5.019, 6.376], [3.639, 7.342, 6.288], [6.192, 4.611, 10.973], [6.43, 0.008, 7.523], [0.849, 4.849, 7.33], [2.169, 10.718, 6.703], [3.877, 4.821, 9.644], [7.749, 2.285, 6.428], [8.762, 6.568, 4.144], [4.613, 9.569, 5.068], [1.766, 0.213, 9.45], [1.707, 2.357, 6.022], [4.648, 7.293, 11.064], [10.885, 4.892, 1.739], [9.658, 3.686, 7.988], [2.814, 6.377, 3.803], [0.832, 7.208, 6.107], [7.777, 8.783, 6.67], [10.744, 2.325, 2.248], [5.504, 4.011, 6.638], [7.99, 9.182, 3.699], [1.388, 3.18, 0.117], [9.546, 7.786, 0.929], [4.044, 1.649, 10.606], [2.752, 8.871, 2.516], [8.676, 0.998, 8.752], [10.072, 7.237, 9.516], [10.076, 8.646, 5.445], [11.177, 1.24, 7.645], [8.267, 3.497, 2.972], [2.064, 8.918, 4.788], [4.224, 1.444, 2.081], [10.205, 2.598, 5.345], [6.403, 2.552, 8.95], [3.723, 3.958, 0.953], [9.108, 11.159, 6.283], [7.198, 8.708, 0.715], [5.253, 6.59, 4.634], [1.939, 8.689, 10.669], [10.587, 9.989, 2.836], [1.135, 6.484, 9.028], [10.784, 9.683, 10.521], [4.218, 10.004, 0.46], [2.274, 2.792, 8.767], [3.877, 1.21, 7.183], [6.545, 0.159, 10.483], [7.09, 6.192, 6.371], [2.721, 0.402, 4.055], [1.49, 11.087, 1.358], [8.084, 5.558, 1.344], [0.225, 7.117, 2.979], [2.355, 6.561, 1.217], [7.258, 6.764, 9.911], [8.265, 9.449, 9.371], [6.181, 10.935, 2.137], [2.22, 3.791, 2.987], [5.752, 4.087, 2.593], [5.163, 6.509, 8.179], [10.585, 4.603, 10.236], [9.651, 6.319, 7.138], [5.097, 8.173, 2.678], [10.664, 1.457, 10.902], [5.378, 1.07, 5.167]], "Ta": [[5.205, 5.822, 6.386], [5.405, 6.002, 9.984], [1.389, 5.716, 2.714], [4.082, 3.187, 2.66], [7.492, 1.756, 10.137], [7.149, 3.945, 1.324], [3.857, 7.889, 4.313], [8.018, 10.364, 7.673], [8.485, 7.998, 10.533], [10.617, 5.304, 8.455], [9.522, 2.355, 3.614], [3.117, 3.282, 10.451], [6.626, 9.197, 2.383], [10.718, 3.328, 0.445], [3.206, 8.243, 0.765], [0.509, 8.385, 9.309], [9.487, 2.046, 7.063], [0.638, 0.018, 10.903], [5.092, 0.481, 0.594], [2.187, 3.877, 5.117], [1.877, 1.282, 7.711], [8.591, 7.189, 5.9], [3.866, 0.061, 5.479], [2.067, 6.518, 7.222], [0.812, 9.243, 6.267], [9.57, 10.195, 4.359]]}}, "structure_relaxed_by_dft": {"cubic_cell_side_angstrom": 11.052, "positions_angstrom": {"Hf": [[9.404, 6.303, 2.32], [5.877, 2.047, 6.933], [1.365, 10.24, 3.225]], "O": [[0.576, 4.941, 4.463], [10.624, 9.203, 7.803], [8.537, 0.732, 3.676], [1.932, 8.488, 7.903], [6.73, 2.125, 0.828], [3.818, 3.332, 4.535], [0.212, 10.607, 5.001], [8.629, 3.389, 0.022], [3.184, 5.082, 6.247], [3.664, 7.448, 6.115], [5.91, 4.454, 10.84], [6.387, 11.018, 7.5], [1.02, 4.812, 7.179], [2.266, 10.574, 6.565], [3.693, 4.669, 9.526], [7.75, 2.281, 6.255], [8.579, 6.396, 4.135], [4.704, 9.538, 4.67], [1.761, 0.24, 9.369], [1.712, 2.335, 5.988], [4.586, 7.194, 10.876], [10.716, 4.807, 1.664], [9.729, 3.534, 7.98], [2.778, 6.233, 3.748], [0.952, 7.146, 6.107], [7.729, 8.661, 6.592], [10.502, 2.269, 2.283], [5.487, 3.98, 6.628], [7.853, 9.005, 3.704], [1.215, 2.356, 0.078], [9.48, 7.727, 0.969], [4.225, 1.731, 10.387], [2.673, 8.846, 2.494], [8.73, 0.828, 8.581], [9.988, 7.03, 9.526], [10.004, 8.498, 5.348], [0.064, 1.044, 7.461], [8.208, 3.783, 2.916], [2.024, 8.849, 4.703], [4.249, 1.509, 1.995], [10.186, 2.562, 5.259], [6.73, 2.498, 8.906], [3.209, 3.941, 0.989], [8.987, 10.986, 6.195], [7.062, 8.527, 0.783], [5.246, 6.542, 4.498], [1.953, 8.583, 10.547], [10.409, 9.962, 2.797], [1.208, 6.437, 8.957], [10.723, 9.717, 10.412], [4.231, 9.97, 0.42], [2.086, 2.781, 8.682], [3.92, 1.214, 7.145], [6.711, 0.183, 10.455], [7.018, 6.188, 6.473], [2.738, 0.493, 3.982], [1.413, 10.981, 1.32], [7.856, 5.755, 1.086], [0.143, 7.024, 2.929], [2.297, 6.536, 1.216], [7.061, 6.523, 9.62], [8.153, 9.127, 9.358], [6.14, 10.804, 2.162], [1.974, 3.671, 3.071], [5.518, 4.164, 2.482], [4.684, 6.449, 8.033], [10.98, 4.396, 10.116], [9.651, 6.155, 7.067], [4.886, 7.959, 2.434], [9.954, 1.37, 10.811], [5.388, 1.168, 5.118]], "Ta": [[5.181, 5.797, 6.243], [5.233, 5.885, 9.783], [1.323, 5.634, 2.661], [3.887, 3.198, 2.652], [7.809, 1.718, 10.141], [6.98, 4.041, 1.285], [3.75, 7.829, 4.175], [7.973, 10.175, 7.695], [8.292, 7.669, 10.526], [10.683, 5.186, 8.375], [9.27, 2.421, 3.635], [2.992, 3.121, 10.335], [6.447, 9.032, 2.431], [10.548, 3.222, 0.468], [3.208, 8.173, 0.776], [0.449, 8.332, 9.284], [9.469, 1.933, 6.968], [0.56, 0.287, 10.792], [5.19, 0.501, 0.579], [2.034, 3.936, 5.149], [1.943, 1.224, 7.612], [8.579, 7.08, 5.869], [3.917, 0.082, 5.353], [2.245, 6.532, 7.244], [0.806, 9.133, 6.233], [9.386, 10.109, 4.331]]}}, "run_times": ["melt and quench on the learned potential PET-MAD-S 1.6 (with VASP's single points, to correct its pressure), 6 runs (97 to 100 atoms): 2,884 to 7,068 s each on 4 vCPUs (AMD EPYC, Intel Xeon).", "r²SCAN+rVV10 relaxation in VASP, 6 runs (97 to 100 atoms): 378 to 1,340 s each on 16 vCPUs (AMD EPYC).", "r²SCAN response to a field in VASP, 4 runs (97 to 100 atoms): 1,518 to 2,624 s each on 16 vCPUs (AMD EPYC).", "r²SCAN response to a field in VASP (again, by damped steps, as the Born charges had missed their sum rule) (100 atoms): 3,429 s on 16 vCPUs (AMD EPYC).", "r²SCAN+rVV10 force constants in VASP, 4 runs (97 to 100 atoms): 448 to 816 s each on 16 vCPUs (AMD EPYC).", "r²SCAN+rVV10 elastic constants in VASP, with no result: 831 s on 16 vCPUs (Intel Xeon).", "HSE06 levels in VASP, 4 runs (97 to 100 atoms): 226 to 358 s each on 16 vCPUs (AMD EPYC).", "r²SCAN optical spectrum in VASP, 4 runs (97 to 100 atoms): 769 to 919 s each on 16 vCPUs (AMD EPYC).", "r²SCAN+rVV10 elastic constants in VASP, 5 runs (97 to 100 atoms): 601 to 1,476 s each on 16 vCPUs (AMD EPYC)."]}